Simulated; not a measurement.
{"formula": "C6H4Cl3NO2S", "space_group": "P2_1/c", "property": "relaxed structure and formation energy", "method": {"name": "r²SCAN+rVV10", "program": "dft", "known_error": "On molecular and organic crystals with hydrogen in our tests, none with a Hubbard U, it put 14 formation energies 0.1 eV per atom below their measured enthalpies, and made volumes 5% too small, on average. Its competing phases and elements may have used any of our builds. Put on one zero, their energies agreed within 0.13 meV per atom in nine of ten, but about one magnetic run in fifty ended in another state."}, "notes": ["The hull is built from a list of measured and predicted phases of these elements, in the same method. Most of those were relaxed by a learned potential and then loosely by DFT, which in a few left the potential's cell as it was.", "The formation energy leaves out zero-point energy, which matters with so much hydrogen.", "The cohesive energy is relative to free atoms, and not to free molecules.", "An organic compound can lie far above the hull and still keep, since its bonds change only over high barriers.", "The groups are judged by their atoms' distances, and leave out bonds to metals.", "A label such as C1 counts that element's sites, in the structure's order.", "The formation energy is relative to graphite, H₂ molecules, O₂ molecules, N₂ molecules, orthorhombic S₈ and Cl₂ molecules.", "Our list of phases has no other structure of this formula, so none was compared.", "In a crystal of molecules, the gap in r²SCAN+rVV10 was typically 35 to 45% narrower than by G₀W₀ in our tests."], "values": {"formation_energy_eV_per_atom": -0.135, "energy_above_hull_meV_per_atom": 414, "cohesive_energy_eV_per_atom": 4.43, "band_gap_eV": 2.82, "gap_is_direct": false, "least_direct_gap_eV": 2.89, "density_g_per_cm3": 1.9, "volume_Å3_per_atom": 13.42, "magnetic_order": "none", "covalent_groups_of_non_metals_per_formula_unit": {"C6H4Cl3NO2S": 1}, "dimensions_of_bonding": 0, "is_polar": false, "nearest_neighbours_Å": {"C–H": 1.08, "C–C": 1.38, "O–S": 1.43, "C–Cl": 1.72, "N–Cl": 1.75}, "neighbours": {"C1, C3, C4 and C6": "1 H at 1.08 Å and 2 C at 1.38 to 1.40 Å (C–C–C 119°)", "C2": "2 C at 1.39 and 1.40 Å (122° apart) and 1 S at 1.74 Å", "C5": "2 C at 1.39 Å (122° apart) and 1 Cl at 1.72 Å", "H1, H2, H3 and H4": "1 C at 1.08 Å", "O1 and O2": "1 S at 1.43 Å", "N": "2 Cl at 1.75 Å and 1 S at 1.79 Å", "S": "2 O at 1.43 Å (121° apart), 1 C at 1.74 Å and 1 N at 1.79 Å", "Cl1": "1 C at 1.72 Å", "Cl2 and Cl3": "1 N at 1.75 Å"}, "lowest_mixture_of_other_formulas": [{"formula": "NH4Cl", "space_group": "P-43m", "share_of_atoms": 0.353, "formation_energy_eV_per_atom": -0.706, "structure_is_from": "the Materials Project"}, {"formula": "C", "share_of_atoms": 0.275}, {"formula": "CO2", "space_group": "Pa-3", "share_of_atoms": 0.176, "formation_energy_eV_per_atom": -1.384, "structure_is_from": "the Materials Project"}, {"formula": "S2Cl2", "space_group": "Fdd2", "share_of_atoms": 0.118, "formation_energy_eV_per_atom": -0.269, "structure_is_from": "the Materials Project"}, {"formula": "C2Cl6", "space_group": "Pnma", "share_of_atoms": 0.078, "formation_energy_eV_per_atom": -0.301, "structure_is_from": "the Materials Project"}], "energy_above_that_mixture_meV_per_atom": 414}, "measured": ["Measured at 299 K: a = 7.028 Å, b = 16.059 Å, c = 10.492 Å and β = 123.54° (Acta Crystallographica E, 2007; COD 2213751). The relaxed volume is 7.5% smaller. In the measured cell, the relaxed fractional coordinates put every atom within 0.27 Å of its measured place.", "Measured: volume 14.51 Å³/atom (299 K, diffraction)."], "structure": {"cell": {"a": 6.621, "b": 15.682, "c": 10.142, "beta": 119.93}, "sites": [["C", "4e", 0.0411, 0.0247, 0.208], ["C", "4e", 0.0577, 0.1123, 0.2363], ["C", "4e", 0.1287, 0.5314, 0.8295], ["C", "4e", 0.1562, 0.1449, 0.3834], ["C", "4e", 0.2312, 0.0016, 0.4765], ["C", "4e", 0.2444, 0.0887, 0.5047], ["H", "4e", 0.0362, 0.5003, 0.4066], ["H", "4e", 0.1188, 0.5995, 0.8107], ["H", "4e", 0.1648, 0.213, 0.4022], ["H", "4e", 0.3214, 0.1122, 0.62], ["O", "4e", 0.0489, 0.2329, 0.6387], ["O", "4e", 0.0395, 0.6461, 0.5422], ["N", "4e", 0.3481, 0.6992, 0.4866], ["S", "4e", 0.0437, 0.6837, 0.4148], ["Cl", "4e", 0.3455, 0.5678, 0.1286], ["Cl", "4e", 0.3885, 0.7377, 0.3399], ["Cl", "4e", 0.4979, 0.6028, 0.5554]], "relaxed_in": "r²SCAN+rVV10", "before_relaxation": {"source": "a measured one from the Crystallography Open Database", "space_group": "P2_1/c", "cell": {"a": 7.028, "b": 16.059, "c": 10.492, "beta": 123.54}, "sites": [["C", "4e", 0.0397, 0.0237, 0.215], ["C", "4e", 0.0574, 0.1092, 0.241], ["C", "4e", 0.1264, 0.5292, 0.8362], ["C", "4e", 0.1599, 0.1415, 0.3862], ["C", "4e", 0.2322, 0.0029, 0.4813], ["C", "4e", 0.2479, 0.0882, 0.5077], ["H", "4e", 0.0304, 0.5029, 0.3839], ["H", "4e", 0.1141, 0.5865, 0.8209], ["H", "4e", 0.1691, 0.1988, 0.4014], ["H", "4e", 0.3173, 0.1087, 0.6067], ["O", "4e", 0.0565, 0.2432, 0.6381], ["O", "4e", 0.0656, 0.6377, 0.5389], ["N", "4e", 0.3345, 0.6993, 0.4797], ["S", "4e", 0.0485, 0.6778, 0.4131], ["Cl", "4e", 0.348, 0.5641, 0.1355], ["Cl", "4e", 0.3487, 0.742, 0.3355], ["Cl", "4e", 0.4967, 0.6095, 0.5461]]}}, "notes_on_the_results": {"notes": ["DFT reaches this structure both by itself and after a learned potential has taken the relaxation's first steps. No distortion of lower symmetry was looked for, except any that an order of spins or orbitals brings, so the crystal may be unstable against one.", "Its volume ends 8% smaller than in the measured structure from which it began. The calculation leaves out thermal and zero-point expansion.", "The strongest bonds, judged by their lengths, form separate C₆H₄O₂NSCl₃ groups, and the shortest contact between those is H–H at 2.17 Å. Between atoms other than H it is C–O at 3.16 Å.", "No moments survive from a start with parallel spins.", "The band gap is indirect, from Γ to the zone-boundary point k = (0.5, 0, 0). The least direct gap lies at Γ. Here k is in the reciprocal axes of the conventional cell."]}, "run_times": {"relaxation_and_ground_state": ["The learned potential PET-MAD, first guess at the structure, which DFT may not use (68 atoms): 23 s on 4 vCPUs (Intel Xeon).", "r²SCAN+rVV10 single point, 2 runs (68 atoms, 12 k-points, spin-polarised): 11 to 22 s each on 16 vCPUs.", "r²SCAN+rVV10 relaxation, 5 runs (68 atoms): from 15 s (8 k-points, 4 steps) to 87 s (12 k-points, 14 steps) on 16 vCPUs (Intel Xeon), summing to 3.2 min.", "r²SCAN+rVV10 single point with band energies, 2 runs (68 atoms, 12 k-points): 15 s (bands at 10 k-points) and 24 s (bands at 28 k-points) on 16 vCPUs (Intel Xeon).", "Together these used 72 vCPU-minutes."]}}